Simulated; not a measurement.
{"formula": "MgPd6Au2", "space_group": "P4_2/mnm", "property": "electric field gradients and quadrupole couplings", "method": {"name": "r²SCAN", "program": "our DFT code", "known_error": "These runs use's own PAW data, which differ from the ground state's."}, "notes": ["The gradients are for atoms at rest. Vzz is the tensor's principal value of largest size. A coupling is the size of eQVzz/h, for the isotope's tabulated quadrupole moment Q (Stone, IAEA, INDC(NDS)-0833, 2021). A site's number counts its element's sites in the structure's order.", "Spin–orbit coupling is left out, which can move the gradients at and beside Au. In our tests it moved some heavy elements' by next to nothing, and Bi's in Bi₂Se₃ by over half."], "caution": "Some of these results are doubtful; see the notes after them.", "values": {"sites": {"Mg": {"Vzz_1e21_V_per_m2": 0.09, "asymmetry": 0.76, "isotope": "25Mg", "quadrupole_coupling_size_MHz": 0.452, "highest_NQR_line_MHz": 0.124}, "Pd1": {"Vzz_1e21_V_per_m2": 1.52, "asymmetry": 0.66, "isotope": "105Pd", "quadrupole_coupling_size_MHz": 24.2, "highest_NQR_line_MHz": 6.79}, "Pd2": {"Vzz_1e21_V_per_m2": -1.51, "asymmetry": 0.81, "isotope": "105Pd", "quadrupole_coupling_size_MHz": 24.2, "highest_NQR_line_MHz": 6.59}, "Au": {"Vzz_1e21_V_per_m2": -6.53, "asymmetry": 0.22, "Vzz_axis": "at right angles to c", "isotope": "197Au", "quadrupole_coupling_size_MHz": 86.4, "highest_NQR_line_MHz": 43.5}}}, "structure": {"cell": {"a": 8.403, "c": 3.967}, "sites": [["Mg", "2a", 0, 0, 0], ["Pd", "4f", 0.3342, 0.3342, 0], ["Pd", "8i", 0.0003, 0.3336, 0], ["Au", "4g", 0.3329, 0.6671, 0]], "relaxed_in": "r²SCAN", "starting_structure": "a calculated one from the Alexandria database"}, "ground_state": {"method": "r²SCAN", "program": "our DFT code", "energy_above_hull_meV_per_atom": 0, "magnetic_order": "none"}, "notes_on_the_results": {"notes": ["By Löwdin's projections in our DFT code, Au's d orbitals hold 9.74 electrons, and dxy + dx²−y² − (dxz + dyz)/2 − dz² is +0.02, with z along the axis of Vzz. These counts move charge from anions to cations, so they compare only between sites with like neighbours, and to about 0.03 electron. A positive imbalance makes Vzz more positive, but uneven p orbitals, which aren't counted, often outweigh it.", "The gradient at Pd1 and Pd2 is what is left of large parts that cancel. In our repeats of gradients over 0.3 × 10²¹ V/m² that passed our other checks, our DFT code's and VASP's sizes differed by over a quarter at 3 of 36 sites of Pd.", "The gradient at Au is less sure than the known error says. Those of linear gold(I) were 11 to 38% too small, and those of square-planar gold(III) up to 1.9 mm/s off, most of all where the measured one is near zero.", "At Mg, Pd1 and Pd2, a coarser mesh of k-points may change the gradient by up to a quarter, or by 0.04 × 10²¹ V/m² where it is small.", "Where the asymmetry is near 1, Vzz's sign and axis say little."]}, "run_times": {"this_property": ["Our DFT code, r²SCAN single point with electric field gradients (18 atoms, 704 k-points): 2.4 min on 4 vCPUs (Intel Xeon).", "Our DFT code, r²SCAN single point with electric field gradients on a coarser k-mesh as a check (18 atoms, 350 k-points): 74 s on 4 vCPUs (Intel Xeon).", "Our DFT code, r²SCAN single point (18 atoms, 350 k-points): 39 s on 16 vCPUs (Intel Xeon).", "Together these used 25 vCPU-minutes."]}}